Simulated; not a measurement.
{"formula": "La2Pt3Cu", "space_group": "Fmmm", "property": "orbital make-up of the electronic states", "method": {"name": "r²SCAN, with Löwdin's projections of the states", "program": "our DFT code", "known_error": "In our tests on 61 crystals, our DFT code and VASP agreed within 0.05 eV on a centre and 1 point on a share nine times in ten, but another choice of orbitals often changes a share by 10 to 60% of itself, and typically moves a centre by 0.1 eV, or by 0.3 for an early metal's d and 0.7 for a metal's p."}, "notes": ["Our DFT code projects the states on free atoms' orbitals, made orthogonal by Löwdin's method, and our own script averages over energy, so counts and shares are approximate.", "A shell's centre is the mean energy of the middle 80% of its filled states, over all its element's atoms, and its marks are the means around their 10% and 90% points. Its count includes its share of the bonds, so a formally empty shell has one too.", "Energies are from the Fermi level, and states are counted down to −12 eV, or −17 for La 5d. A shell may have gaps between its marks, so its centre is a mean and needn't be a level. Weight in a distant band can pull a mark far out, and the centre too.", "Densities of states are of both spins, and are converged to about 5%, except beside narrow peaks and in dips. Those at the Fermi level are averaged over about 0.1 eV, so beside a steep edge they take in its tail.", "The rest of the states lies in shells that aren't named, such as most elements' outer s, or in no orbital, as between the atoms. Most metals' empty p shells aren't projected on, so their neighbours' counts and shares take in part of that weight.", "The d shell of La is wide enough to take in part of the neighbours' states, so its weight in the filled states and at the Fermi level can be too high.", "The f shell of La is empty in the free atom, so its count is mixed in from other states, and its weight in the filled states and at the Fermi level depends much on the projection.", "These states are calculated without spin–orbit coupling, which would split Pt 5d."], "structure": {"cell": {"a": 7.821, "b": 8.755, "c": 15.567}, "sites": [["La", "8f", 0.25, 0.25, 0.25], ["La", "8g", 0.249, 0, 0], ["Pt", "8i", 0, 0, 0.1743], ["Pt", "16m", 0, 0.2428, 0.415], ["Cu", "8i", 0, 0, 0.3335]], "relaxed_in": "r²SCAN", "starting_structure": "a calculated one from the Alexandria database"}, "values": {"filled_shells": {"La 5d": {"electrons_per_atom": 2.0, "centre_eV": -3.17, "lower_mark_eV": -5.4, "upper_mark_eV": -0.6}, "La 4f": {"electrons_per_atom": 0.2, "centre_eV": -2.49, "lower_mark_eV": -4.5, "upper_mark_eV": -0.4}, "Pt 5d": {"electrons_per_atom": 9.0, "centre_eV": -3.28, "lower_mark_eV": -4.8, "upper_mark_eV": -1.6}, "Cu 3d": {"electrons_per_atom": 9.7, "centre_eV": -2.9, "lower_mark_eV": -4.2, "upper_mark_eV": -1.7}}, "states_at_the_fermi_level_per_eV_per_atom": 0.61, "mean_states_per_eV_per_atom_in_ranges_from_the_fermi_level": {"−1.5 to 0 eV": 0.38, "−0.3 to 0 eV": 0.57, "0 to 0.3 eV": 0.63, "0 to 1.5 eV": 0.8}, "shares_at_the_fermi_level_percent": {"Pt 5d": 37, "La 5d": 33, "Cu 3d": 4, "La 4f": 4, "the rest": 23}, "states_at_the_fermi_level_per_eV_per_atom_of_its_element": {"La 5d": 0.61, "La 4f": 0.067, "Pt 5d": 0.45, "Cu 3d": 0.14}}, "ground_state": {"method": "r²SCAN", "program": "our DFT code", "energy_above_hull_meV_per_atom": 60, "magnetic_order": "none"}, "notes_on_the_results": {"notes": ["Within 1.5 eV of the Fermi level the density of states, per eV and atom and averaged over about 0.1 eV, is highest (1.10) at +1.45 eV. Within 1.5 eV of the Fermi level it is lowest (0.038) at −1.10 eV."]}, "run_times": {"this_property": ["Our DFT code, r²SCAN single point with density of states (12 atoms, 7×7×7 k-mesh, 12×12×12 k-mesh for the density of states): 46 s on 16 vCPUs (AMD EPYC)."]}}